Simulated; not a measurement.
{"formula": "PaHfMoO6", "space_group": "P-31c", "property": "orbital make-up of the electronic states", "method": {"name": "r²SCAN+U (U = 2.7 eV on Mo), with Löwdin's projections of the states", "program": "our DFT code", "known_error": "In our tests on eleven compounds of Cr to Ni, VASP's U, which acts on other orbitals than our DFT code's, gave the d states 1 to 9 points more of the valence edge, in one made the lowest empty state another band's, and moved the d states' centre up by up to 0.4 eV and the anion's p down by up to 0.6 in the five where those were compared, while another choice of orbitals often changes a share by 10 to 60% of itself."}, "notes": ["Our DFT code projects the states on free atoms' orbitals, made orthogonal by Löwdin's method, and our own script averages over energy, so counts and shares are approximate.", "A shell's centre is the mean energy of the middle 80% of its filled states, over all its element's atoms, and its marks are the means around their 10% and 90% points. Its count includes its share of the bonds, so a formally empty shell has one too.", "What a shell has below the lowest energy that is counted, as in the 2s bands of N, O and F, is left out, so its count can be short.", "Energies are from the valence-band top, and states are counted down to −12 eV. A shell may have gaps between its marks, so its centre is a mean and needn't be a level. Weight in a distant band can pull a mark far out, and the centre too.", "The U lowers the filled states of the shell that it acts on and raises the empty ones, so these figures depend on its size.", "In reality the 5f states of Pa are much changed by spin–orbit coupling and by correlation, which are left out, so their figures are only a rough guide.", "The shares of the highest filled and the lowest empty state are means over any states that are degenerate with them. Those within 0.3 eV can differ, since a flatter band nearby can outweigh that state.", "The rest of the states lies in shells that aren't named, such as most elements' outer s, or in no orbital, as between the atoms. Most metals' empty p shells aren't projected on, so their neighbours' counts and shares take in part of that weight.", "The d shell of Pa is wide enough to take in part of the neighbours' states, so its weight in the filled states can be too high.", "These states are calculated without spin–orbit coupling, which would split Hf 5d.", "The remaining notes are on the crystal's structure and ground state.", "Few compounds of Pa have been made, so a missing competing phase is likelier than usual.", "In r²SCAN+U, our DFT code puts Mo₂O₃, of which our lists have no measured sample, 0.2 eV per Mo below a mixture of Mo and MoO₂, with the metal at its fitted energy. VASP, whose U acts on other orbitals, puts it 0.1 eV above. So the energy of a reaction in which trivalent Mo changes its valence is unsure by a few tenths of an eV per Mo, which can bear on the energy above the hull.", "The gap in r²SCAN+U may be too narrow, but a U on Mo or W can also open a gap in a crystal that is really a metal.", "r²SCAN+U can choose the wrong magnetic order, or give one to a crystal that really has none."], "values": {"filled_shells": {"Pa 6d": {"electrons_per_atom": 1.6, "centre_eV": -4.18, "lower_mark_eV": -5.4, "upper_mark_eV": -1.9}, "Pa 5f": {"electrons_per_atom": 1.5, "centre_eV": -2.6, "lower_mark_eV": -4.4, "upper_mark_eV": -1.0}, "Hf 5d": {"electrons_per_atom": 1.7, "centre_eV": -3.9, "lower_mark_eV": -5.1, "upper_mark_eV": -1.8}, "Mo 4d": {"electrons_per_atom": 4.0, "centre_eV": -2.33, "lower_mark_eV": -5.0, "upper_mark_eV": -0.2}, "O 2p": {"electrons_per_atom": 4.8, "centre_eV": -3.11, "lower_mark_eV": -5.0, "upper_mark_eV": -1.3}}, "shares_within_0.3_eV_of_the_valence_band_top_percent": {"Mo 4d": 49, "O 2p": 41, "Pa 5f": 4, "Pa 6d": 2, "Hf 5d": 1, "the rest": 3}, "shares_within_0.3_eV_of_the_conduction_band_bottom_percent": {"Pa 5f": 91, "Hf 5d": 3, "O 2p": 3, "Mo 4d": 2, "the rest": 1}, "shares_of_the_highest_filled_state_percent": {"O 2p": 49, "Mo 4d": 42, "Pa 5f": 4, "Pa 6d": 1, "Hf 5d": 1, "the rest": 2}, "shares_of_the_lowest_empty_state_percent": {"Pa 5f": 87, "Hf 5d": 5, "O 2p": 3, "Mo 4d": 3, "the rest": 1}}, "structure": {"cell": {"a": 5.593, "c": 8.717}, "sites": [["Pa", "2c", "1/3", "2/3", 0.25], ["Hf", "2d", "2/3", "1/3", 0.25], ["Mo", "2b", 0, 0, 0], ["O", "12i", 0.0134, 0.3424, 0.6291]], "relaxed_in": "r²SCAN+U (U = 2.7 eV on Mo)", "starting_structure": "a calculated one from the Alexandria database"}, "ground_state": {"method": "r²SCAN+U", "program": "our DFT code", "energy_above_hull_meV_per_atom": 165, "magnetic_order": "antiferromagnetic"}, "run_times": {"this_property": ["Our DFT code, r²SCAN+U single point with density of states (18 atoms, 75 k-points, 1,008-point k-mesh for the density of states, spin-polarised): 2.4 min on 16 vCPUs (Intel Xeon)."]}}